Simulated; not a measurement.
{"formula": "C12H13NOS", "space_group": "P2_1", "property": "spin–orbit splittings at the band edges", "method": {"name": "r²SCAN with spin–orbit coupling", "program": "dft", "known_error": "In our tests on 11 semiconductors with no atom heavier than tellurium, r²SCAN's split-off energies were typically 5% under the measured ones (in Carrier and Wei, arXiv:cond-mat/0403409), while its gaps are usually too narrow, and its spin splittings have had only one test against measurement (Sakano et al., arXiv:1205.3005)."}, "notes": ["The bands, and so the gap, were made self-consistent with spin–orbit coupling, with no atom moved.", "Coordinates of k are in the reciprocal axes of the conventional cell.", "The remaining notes are on the crystal's structure and ground state.", "In a crystal of molecules, the gap in r²SCAN+rVV10 was typically 35 to 45% narrower than by G₀W₀ in our tests."], "values": {"r²SCAN_gap_without_the_coupling_eV": 2.92, "r²SCAN_gap_with_the_coupling_eV": 2.92, "valence_top_at": "near k = (0.42, 0, 0.25)", "conduction_bottom_at": "zone-boundary point k = (0.5, 0, 0)", "valence_spin_splitting_meV": 9, "conduction_spin_splitting_meV": 0, "conduction_spin_splitting_coefficient_α_eV_Å": "under 0.05"}, "structure": {"cell": {"a": 8.204, "b": 6.132, "c": 10.716, "beta": 102.77}, "sites": [["C", "2a", 0.0385, 0, 0.257], ["C", "2a", 0.0494, 0.7993, 0.1979], ["C", "2a", 0.0743, 0.2547, 0.9115], ["C", "2a", 0.0871, 0.6498, 0.7899], ["C", "2a", 0.0976, 0.0335, 0.4927], ["C", "2a", 0.1841, 0.638, 0.2493], ["C", "2a", 0.2017, 0.4021, 0.9581], ["C", "2a", 0.2094, 0.6037, 0.8992], ["C", "2a", 0.2468, 0.0761, 0.5989], ["C", "2a", 0.3129, 0.117, 0.3922], ["C", "2a", 0.3422, 0.7666, 0.9539], ["C", "2a", 0.3767, 0.1683, 0.5317], ["H", "2a", 0.0703, 0.1004, 0.9603], ["H", "2a", 0.088, 0.8029, 0.7395], ["H", "2a", 0.155, 0.4803, 0.2034], ["H", "2a", 0.1985, 0.6154, 0.3523], ["H", "2a", 0.2133, 0.1831, 0.6706], ["H", "2a", 0.2882, -0.0815, 0.6431], ["H", "2a", 0.3043, 0.6921, 0.2321], ["H", "2a", 0.2953, 0.3599, 0.043], ["H", "2a", 0.3071, 0.8621, 1.0304], ["H", "2a", 0.385, 0.3458, 0.5423], ["H", "2a", 0.3633, 0.8814, 0.8812], ["H", "2a", 0.4603, 0.6858, -0.0046], ["H", "2a", 0.502, 0.103, 0.5664], ["O", "2a", 0.0433, 0.4856, 0.5018], ["N", "2a", 0.1511, 0.0497, 0.3759], ["S", "2a", 0.4186, 0.1413, 0.2793]], "relaxed_in": "r²SCAN+rVV10", "starting_structure": "a measured one from the Crystallography Open Database"}, "ground_state": {"method": "r²SCAN+rVV10", "program": "dft", "energy_above_hull_meV_per_atom": 144, "magnetic_order": "none"}, "notes_on_the_results": {"notes": ["Without the coupling, neither edge is a threefold level that lies clear of the other bands, so no split-off energy is given.", "Spins at the valence edge: the band's two branches lie 8.5 meV apart. The edge lies 0.150 Å⁻¹ from the zone-boundary point k = (0.5, 0, 0), where time reversal makes them meet, and 8.7 meV higher than the band there. That is more than the splitting, so the edge has been moved by something else, and no linear coefficient describes it. Close to that point the band's branches part by 2αk, with α of 0.05 eV Å along [0 0 1] and next to nothing across it, which doesn't count as the edge's.", "Spins at the conduction edge: the band's two branches lie within 1 meV of each other. Near the zone-boundary point k = (0.5, 0, 0) they have no splitting that is linear in k, or one with a coefficient under 0.05 eV Å. The fit gives about 0.008, which is too small to be resolved here.", "The remaining notes are on the crystal's structure and ground state.", "Its volume ends 10% smaller and its cell's b ends 7% shorter than in the measured structure from which it began. The calculation leaves out thermal and zero-point expansion."]}, "run_times": {"this_property": ["r²SCAN single point, 2 runs (56 atoms): 10 s (24 k-points) and 10 s (72 k-points) on 16 vCPUs.", "r²SCAN single point with band energies, 2 runs (56 atoms, 24 k-points): 15 s (bands at 56 k-points) and 22 s (bands at 36 k-points) on 16 vCPUs.", "r²SCAN+SOC single point with band energies (56 atoms, 24 k-points, with a search for the band edges over many further k-points): 94 s on 16 vCPUs (Intel Xeon).", "Together these used 40 vCPU-minutes."]}}